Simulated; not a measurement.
{"material": "amorphous SiO₂/largely crystalline HfO₂ with an oxide layer of 75% Sc and 25% Gd", "family": "dipole layers between amorphous silica and largely crystalline hafnia", "design": {"dopant": "Sc", "codopant": "Gd", "share": 25}, "added_cations_1e14_per_cm2": {"Gd": 1.81, "Sc": 5.44}, "method": "Learned potentials made this structure. NEP89 quenched the two films, and PET-MAD relaxed them, and then, with every mass set to 25 u, melted the middle of the stack at 5000 K, held it at 3200 K for 4.5 ps, cooled it to 1400 K in 9 ps and then to 100 K, and relaxed it. r²SCAN in VASP at 420 eV (PAW, Γ point, dipole correction) then relaxed it for up to 12 steps, towards 0.12 eV/Å. Atoms tagged 0 stayed where the potentials put them, and those tagged 2 moved as one body. A threshold shift is the vacuum step of a blank, which is the same stack with a layer of HfO₂, less this stack's. The learned potential is poor for open 4f shells, so it melted Y in place of Gd, and only the DFT relaxation tells the two apart. There Gd is trivalent, with its 4f electrons held in the core, so their levels are left out of the gap. Our DFT code has no PAW file of Eu, Gd or Yb with 4f in the core, so VASP calculated these cells. The undoped ones are our DFT code's.", "check_against_measurements": "This method missed its check: for six elements, differences between mean shifts were 0.32 V off, where 0.25 was allowed and predicting no change gives 0.44. That supports a large change's direction, and not its size. The other quantities are unchecked. Measured with Gd alone, in other stacks: about −0.35 V from a cap of unknown dose, though +0.11 V without the gate's silicon overlayer (Caraveo-Frescas et al., Applied Physics Letters, 2012). Measured with Sc alone, in other stacks: −0.05 V for a whole film of its oxide, with fixed charge taken out (Adachi et al., ECS Transactions 11(4), 157, 2007).", "limits": "There is no silicon channel, gate metal or fixed charge, and the layer was put at the interface by hand. The potentials have no explicit long-range electrostatics. PET-MAD's energies favour large dipoles more than r²SCAN's do, so it probably exaggerates differences between layers. The slab's free faces can set its gap. The melt's height is fixed by an assumed volume for each oxide, which the added thickness mostly repeats.", "note": "This is one small glass. Its step scatters from glass to glass by 0.6 to 1.2 V, depending on the layer, so only the mean of many is a prediction. A state's shares are of its weight inside VASP's PAW spheres, and another division would give other shares.", "zero_of_the_shifts": "The blank only adds HfO₂ to HfO₂, which should shift nothing, yet its vacuum step lies 0.26 ± 0.05 V from that of the stack with no layer, for an unknown cause. So the zero of these shifts is unsure by about that much, and those from the blank were mostly more negative than the measured ones.", "threshold_shift_of_all_cells_V": {"mean": -0.302, "standard_error": 0.073, "cells": 128, "mean_from_the_stack_with_no_layer": -0.037}, "r2SCAN": {"vacuum_step_hafnia_less_silica_eV": -1.665, "slab_gap_eV": 3.917, "highest_filled_state_shares": {"O": 0.95, "Si": 0.01, "Hf": 0.0, "Sc": 0.0, "Gd": 0.04}, "lowest_empty_state_shares": {"O": 0.16, "Si": 0.0, "Hf": 0.84, "Sc": 0.0, "Gd": 0.0}, "threshold_shift_V": -0.01, "largest_force_left_eV_per_angstrom": 0.199, "dopants": {"Gd": {"effective_coordination_number": 5.36, "oxygen_bond_angstrom": 2.285, "share_of_its_oxygens_on_Si": 0.67, "share_of_its_oxygens_on_Hf": 0.25}, "Sc": {"effective_coordination_number": 4.4, "oxygen_bond_angstrom": 2.056, "share_of_its_oxygens_on_Si": 0.42, "share_of_its_oxygens_on_Hf": 0.54}}, "Si_O_Si_bridges": 42, "oxygens_on_one_Si": 12, "O_O_bonds": 0}, "structure_from_the_learned_potentials": {"cell_angstrom": [10.5, 10.5, 29.0], "elements": "O O O Si O O O Si Si Si O O O O Si O O O O O O O O O O Si Si O O O Si Si O Si O O Si O O O Si Si Si O Si O O Si O O O O O O O O Si O Si O O Si Si O Si O Si Si O Si O O O Hf O O Hf O O Hf O O O Hf O O Hf Hf Hf O O Hf Hf O O O Hf Hf O O O O O O O Hf O Hf Hf Hf O O O O O O O Hf O O Hf O O Hf O Hf O O O Hf Hf O Hf O O O O O O O O Hf Hf O Sc Gd O O O Sc Sc Sc O O Sc Sc O O Gd O O O O O", "tags": "10011101101011011000001010011010111000100000101001110010001011000011011122122111111212222111221121222212211112121222111122112111111121211222212111111111111111111111", "positions_angstrom": [[7.853, 5.797, 12.114], [8.244, 7.063, 5.183], [1.873, 1.411, 7.002], [1.254, 1.173, 11.828], [10.098, 4.037, 13.174], [2.234, 6.482, 10.272], [1.326, 9.439, 7.271], [6.963, 6.382, 10.938], [9.847, 2.56, 9.682], [7.905, 9.722, 8.478], [7.125, 2.734, 12.556], [9.821, 8.393, 6.461], [6.919, 8.015, 11.242], [2.89, 0.826, 11.611], [4.308, 3.884, 6.391], [3.19, 6.079, 12.544], [5.778, 2.925, 10.11], [9.495, 9.501, 8.808], [7.973, 9.884, 5.268], [5.726, 4.216, 5.668], [7.394, 2.097, 5.535], [3.8, 10.243, 7.496], [1.325, 2.054, 13.2], [7.485, 3.846, 7.585], [7.491, 5.943, 9.438], [7.238, 3.66, 5.972], [0.405, 1.994, 6.752], [0.662, 2.109, 10.6], [5.372, 5.998, 11.025], [1.698, 5.361, 7.738], [7.28, 8.619, 14.736], [2.68, 9.256, 8.119], [3.584, 4.068, 10.586], [3.292, 9.807, 11.131], [8.633, 1.778, 10.435], [7.784, 0.582, 7.598], [1.443, 4.853, 6.208], [3.001, 4.612, 5.697], [4.82, 4.155, 12.896], [8.394, 4.509, 5.193], [8.338, 4.94, 8.442], [3.43, 1.327, 7.392], [1.965, 6.646, 8.677], [0.536, 7.417, 8.734], [6.498, 9.551, 11.122], [4.382, 4.26, 7.995], [9.376, 4.121, 9.46], [0.031, 8.687, 7.864], [7.431, 8.528, 7.44], [2.576, 9.6, 9.705], [4.908, 9.952, 11.241], [5.862, 8.844, 13.946], [0.649, 3.451, 6.115], [0.347, 5.81, 5.404], [6.844, 9.922, 9.612], [4.195, 2.248, 6.304], [9.213, 5.822, 5.719], [9.158, 5.789, 7.346], [4.245, 5.075, 11.72], [9.852, 1.128, 5.871], [7.628, 7.048, 14.983], [10.354, 2.561, 13.69], [8.248, 0.815, 6.044], [3.086, 7.684, 8.059], [8.273, 8.459, 6.024], [10.147, 2.132, 8.147], [2.089, 7.068, 11.79], [4.458, 3.33, 9.343], [3.798, 1.894, 8.864], [8.099, 1.624, 11.972], [0.677, 7.253, 12.509], [5.144, 6.16, 15.187], [9.185, 0.972, 21.541], [5.261, 9.808, 22.242], [10.041, 3.808, 17.613], [3.988, 2.666, 23.44], [5.46, 6.129, 21.929], [4.681, 0.081, 17.584], [9.67, 7.209, 17.645], [2.789, 4.608, 19.553], [6.729, 2.143, 16.649], [1.848, 8.208, 17.827], [2.049, 6.416, 20.283], [2.881, 7.691, 23.186], [7.596, 4.57, 17.854], [1.093, 4.342, 21.746], [5.354, 2.595, 21.899], [7.815, 0.929, 23.077], [0.423, 6.338, 21.729], [9.362, 1.206, 17.582], [7.452, 9.618, 19.202], [8.618, 2.842, 16.448], [2.641, 4.344, 23.049], [3.442, 9.646, 23.634], [9.003, 3.798, 21.365], [7.203, 6.991, 20.812], [0.022, 2.54, 22.006], [3.526, 0.796, 19.195], [6.06, 8.077, 22.731], [6.909, 5.916, 23.427], [3.847, 4.249, 21.404], [6.375, 4.314, 21.522], [6.85, 9.344, 16.201], [8.775, 9.45, 23.04], [1.186, 8.286, 22.276], [0.95, 6.844, 16.515], [8.594, 9.173, 13.992], [8.571, 0.825, 19.332], [9.045, 4.091, 19.366], [8.036, 7.55, 22.601], [3.588, 9.372, 15.181], [9.184, 2.598, 23.559], [2.956, 8.492, 12.046], [1.51, 2.674, 23.611], [1.611, 6.1, 23.49], [1.165, 0.683, 22.071], [9.534, 7.882, 21.233], [8.68, 7.759, 19.331], [9.988, 5.929, 15.466], [4.794, 3.922, 16.514], [10.272, 9.779, 21.478], [3.914, 7.719, 21.528], [4.788, 9.463, 19.866], [4.05, 5.828, 16.851], [6.198, 10.486, 23.817], [5.882, 8.953, 18.129], [9.877, 9.68, 19.57], [2.338, 2.688, 19.285], [4.608, 4.922, 18.83], [3.012, 8.161, 19.557], [8.246, 6.141, 16.605], [2.716, 6.71, 15.534], [7.947, 4.242, 22.924], [5.095, 1.968, 14.237], [6.478, 0.867, 21.513], [7.162, 7.268, 17.997], [9.718, 5.881, 19.894], [6.708, 2.681, 23.407], [9.339, 5.975, 22.937], [3.864, 0.869, 21.563], [4.066, 5.957, 23.448], [5.891, 3.309, 18.18], [2.74, 1.065, 23.21], [7.816, 4.348, 15.192], [5.752, 3.811, 14.691], [5.278, 0.269, 15.439], [2.171, 5.345, 17.694], [7.573, 2.572, 19.308], [0.647, 10.211, 12.094], [4.136, 7.617, 14.248], [0.758, 2.16, 18.035], [2.108, 9.632, 16.447], [7.167, 0.234, 12.018], [2.232, 9.904, 19.916], [10.476, 8.941, 13.481], [8.913, 5.433, 13.686], [4.398, 7.528, 18.067], [2.135, 0.83, 17.512], [5.122, 2.077, 12.027], [9.352, 1.473, 12.976], [0.731, 8.645, 15.373], [10.135, 2.345, 15.275], [4.975, 2.244, 19.61], [10.258, 2.347, 19.803]]}, "structure_after_r2SCAN": {"cell_angstrom": [10.5, 10.5, 29.0], "elements": "O O O Si O O O Si Si Si O O O O Si O O O O O O O O O O Si Si O O O Si Si O Si O O Si O O O Si Si Si O Si O O Si O O O O O O O O Si O Si O O Si Si O Si O Si Si O Si O O O Hf O O Hf O O Hf O O O Hf O O Hf Hf Hf O O Hf Hf O O O Hf Hf O O O O O O O Hf O Hf Hf Hf O O O O O O O Hf O O Hf O O Hf O Hf O O O Hf Hf O Hf O O O O O O O O Hf Hf O Sc Gd O O O Sc Sc Sc O O Sc Sc O O Gd O O O O O", "tags": "10011101101011011000001010011010111000100000101001110010001011000011011122122111111212222111221121222212211112121222111122112111111121211222212111111111111111111111", "positions_angstrom": [[7.822, 5.663, 12.027], [8.244, 7.063, 5.183], [1.873, 1.411, 7.002], [1.28, 1.061, 11.712], [10.11, 3.819, 12.905], [2.238, 6.412, 10.248], [1.326, 9.439, 7.271], [6.942, 6.317, 10.891], [9.839, 2.551, 9.684], [7.905, 9.722, 8.478], [7.113, 2.628, 12.682], [9.821, 8.393, 6.461], [6.988, 7.943, 11.166], [2.916, 0.707, 11.556], [4.308, 3.884, 6.391], [3.189, 5.963, 12.51], [5.812, 2.975, 10.08], [9.495, 9.501, 8.808], [7.973, 9.884, 5.268], [5.726, 4.216, 5.668], [7.394, 2.097, 5.535], [3.8, 10.243, 7.496], [1.377, 1.899, 13.101], [7.485, 3.846, 7.585], [7.456, 5.937, 9.383], [7.238, 3.66, 5.972], [0.405, 1.994, 6.752], [0.682, 2.042, 10.536], [5.339, 5.982, 11.009], [1.698, 5.361, 7.738], [7.376, 8.411, 14.558], [2.68, 9.256, 8.119], [3.55, 4.025, 10.53], [3.274, 9.666, 11.123], [8.645, 1.79, 10.507], [7.784, 0.582, 7.598], [1.443, 4.853, 6.208], [3.001, 4.612, 5.697], [4.838, 4.024, 12.797], [8.394, 4.509, 5.193], [8.338, 4.94, 8.442], [3.43, 1.327, 7.392], [1.965, 6.646, 8.677], [0.536, 7.417, 8.734], [6.498, 9.456, 11.114], [4.382, 4.26, 7.995], [9.366, 4.113, 9.463], [0.031, 8.687, 7.864], [7.431, 8.528, 7.44], [2.548, 9.539, 9.703], [4.892, 9.776, 11.224], [5.968, 8.615, 13.744], [0.649, 3.451, 6.115], [0.347, 5.81, 5.404], [6.848, 9.91, 9.62], [4.195, 2.248, 6.304], [9.213, 5.822, 5.719], [9.158, 5.789, 7.346], [4.251, 4.982, 11.67], [9.852, 1.128, 5.871], [7.846, 6.868, 14.759], [10.429, 2.426, 13.597], [8.248, 0.815, 6.044], [3.086, 7.684, 8.059], [8.273, 8.459, 6.024], [10.147, 2.132, 8.147], [2.062, 6.928, 11.772], [4.472, 3.329, 9.319], [3.798, 1.894, 8.864], [8.1, 1.556, 12.029], [0.618, 7.042, 12.446], [5.332, 6.037, 15.12], [9.266, 0.61, 21.241], [5.343, 9.447, 21.942], [10.06, 3.587, 17.402], [4.069, 2.304, 23.139], [5.542, 5.768, 21.629], [4.791, -0.197, 17.414], [9.777, 6.851, 17.439], [2.878, 4.284, 19.299], [6.78, 1.924, 16.294], [1.927, 7.852, 17.64], [2.141, 6.072, 20.022], [2.962, 7.33, 22.886], [7.613, 4.304, 17.66], [1.174, 3.98, 21.446], [5.436, 2.234, 21.599], [7.896, 0.568, 22.777], [0.505, 5.976, 21.429], [9.488, 0.903, 17.251], [7.584, 9.308, 18.946], [8.682, 2.589, 16.259], [2.722, 3.983, 22.748], [3.523, 9.285, 23.334], [9.076, 3.405, 21.084], [7.288, 6.621, 20.522], [0.104, 2.178, 21.706], [3.593, 0.52, 18.951], [6.142, 7.716, 22.431], [6.991, 5.555, 23.126], [3.928, 3.887, 21.103], [6.457, 3.953, 21.222], [6.928, 9.084, 16.024], [8.856, 9.088, 22.739], [1.268, 7.925, 21.976], [1.057, 6.498, 16.334], [8.635, 9.09, 13.82], [8.743, 0.496, 19.015], [9.07, 3.778, 19.126], [8.117, 7.189, 22.3], [3.662, 9.138, 14.988], [9.265, 2.237, 23.259], [2.88, 8.375, 12.038], [1.591, 2.313, 23.311], [1.693, 5.739, 23.19], [1.246, 0.321, 21.771], [9.613, 7.538, 20.945], [8.773, 7.452, 19.06], [10.125, 5.649, 15.257], [4.896, 3.675, 16.281], [10.354, 9.418, 21.178], [3.996, 7.357, 21.228], [4.928, 9.099, 19.665], [4.16, 5.556, 16.638], [6.28, 10.124, 23.517], [5.983, 8.658, 17.926], [10.004, 9.333, 19.27], [2.415, 2.373, 19.006], [4.693, 4.635, 18.6], [3.131, 7.833, 19.316], [8.334, 5.853, 16.367], [2.828, 6.463, 15.361], [8.028, 3.881, 22.624], [4.99, 1.771, 14.053], [6.559, 0.506, 21.212], [7.265, 6.992, 17.73], [9.813, 5.522, 19.661], [6.79, 2.32, 23.107], [9.421, 5.613, 22.636], [3.946, 0.508, 21.263], [4.147, 5.596, 23.148], [5.956, 3.032, 17.918], [2.822, 0.704, 22.91], [7.978, 4.15, 15.03], [5.934, 3.509, 14.458], [5.348, 0.058, 15.245], [2.246, 5.003, 17.448], [7.67, 2.19, 18.902], [0.65, 10.104, 11.949], [4.242, 7.396, 14.112], [0.86, 1.937, 17.662], [2.179, 9.306, 16.272], [7.108, 0.198, 11.992], [2.366, 9.584, 19.626], [10.513, 8.807, 13.371], [9.078, 5.331, 13.474], [4.493, 7.241, 17.844], [2.23, 0.549, 17.252], [5.073, 1.905, 11.886], [9.338, 1.313, 13.044], [0.786, 8.364, 15.197], [10.352, 2.296, 15.196], [5.056, 1.964, 19.361], [10.329, 2.017, 19.487]]}, "run_times": ["melt and quench of 2 cells with the learned potential PET-MAD, 64 runs (164 atoms): 2,049 to 6,253 s each on 4 vCPUs (AMD EPYC, Intel Xeon).", "r²SCAN relaxation in VASP, 128 runs (164 atoms): 1,185 to 4,456 s each on 16 vCPUs (AMD EPYC, Intel Xeon).", "HSE06 single point in VASP, 4 runs (164 atoms): 1,251 to 1,996 s each on 16 vCPUs (AMD EPYC, Intel Xeon)."]}